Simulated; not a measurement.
{"series": "Permittivity and gap: perovskite SrMO₃ with 1 Ga for M and 1 Ta for M in 8 formula units, in the lowest arrangement found, stress-free", "what_changes": "M", "about": "These values are gathered from the members' own records, and the series may have further members that aren't given here. A pair of members is compared in the methods that have both. The methods disagree on it if two put it in opposite orders, each by more than any stated margin, and it's otherwise too close to tell if one is within that margin. Signs are counted likewise. A percentage is null where the mean size is within the margin. Agreement between methods doesn't show that they're right.", "quantities": [{"quantity": "1000 over the mean static permittivity", "methods_and_checks": [{"for": ["Hf", "Zr"], "about": "DFT in VASP at 0 K, in small ordered cells, from structures that the learned potential PET-MAD proposed. Each functional has its own relaxations. A ferroelectric cell's permittivity is that of one frozen domain. So a dopant or strain that makes it more polar can lower it here, and yet raise it at room temperature, by bringing the Curie point nearer. No such permittivity has a check against measurements. Of the checks against measurements that bear on such cells, r²SCAN+rVV10 passed 2 and missed 1, as the members' records say. It missed the check of changes with doping and alloying. A doped cell is one arrangement in one shape of cell, either of which can decide the sign of a change."}, {"for": ["Ti"], "about": "DFT in VASP at 0 K, in small ordered cells, from structures that the learned potential PET-MAD proposed. Each functional has its own relaxations. A ferroelectric cell's permittivity is that of one frozen domain. So a dopant or strain that makes it more polar can lower it here, and yet raise it at room temperature, by bringing the Curie point nearer. No such permittivity has a check against measurements. Of the checks against measurements that bear on such cells, r²SCAN+rVV10 passed 2 and missed 3, as the members' records say. It missed the check of changes with doping and alloying. A doped cell is one arrangement in one shape of cell, either of which can decide the sign of a change. Undoped SrTiO₃ is slightly ferroelectric here in r²SCAN+rVV10 and PBEsol, but not in the LDA, so a change that undoes this can raise its permittivity. The real crystal isn't polar even when cold, because of its ions' quantum motion, which is left out here."}], "members": [{"member": "Hf", "note": "As the cell repeats, its added Ta and Ga atoms form endless rows of sites under 4 Å apart.", "r²SCAN+rVV10": 32.3, "PBEsol": 30.2, "LDA": 32.6}, {"member": "Ti", "note": "By formal charges, its ions' shifts give a polarisation in µC/cm² of 5.9 in r²SCAN+rVV10, 9 in PBEsol and 0 in the LDA. Its own record lists a doubt.", "r²SCAN+rVV10": 3.9, "PBEsol": 6.4, "LDA": 1.8}, {"member": "Zr", "note": "As the cell repeats, its added Ta and Ga atoms form endless rows of sites under 4 Å apart.", "r²SCAN+rVV10": 26.7, "PBEsol": 24.8, "LDA": 28.3}], "agreement": {"margin": 0.5, "all methods": {"on_each_member's_sign": {"agree": 3, "disagree": 0}, "on_each_pair's_order": {"agree": 3, "disagree": 0}}, "PBEsol against r²SCAN+rVV10": {"on_each_member's_sign": {"agree": 3, "disagree": 0}, "on_each_pair's_order": {"agree": 3, "disagree": 0}, "mean_difference": -0.5, "mean_absolute_difference_as_percent_of_the_mean_size": 10.3, "mean_absolute_difference_in_changes_between_members_as_percent_of_their_mean_size": 16.2}, "LDA against r²SCAN+rVV10": {"on_each_member's_sign": {"agree": 3, "disagree": 0}, "on_each_pair's_order": {"agree": 3, "disagree": 0}, "mean_difference": -0.0667, "mean_absolute_difference_as_percent_of_the_mean_size": 6.4, "mean_absolute_difference_in_changes_between_members_as_percent_of_their_mean_size": 13.0}}}, {"quantity": "the permittivity between fields of ±1 MV/cm along the most polarisable axis", "methods_and_checks": [{"for": ["Hf", "Zr"], "about": "DFT in VASP at 0 K, in small ordered cells, from structures that the learned potential PET-MAD proposed. Each functional has its own relaxations. For such cells it has no check against measurements. A doped cell is one arrangement in one shape of cell, either of which can decide the sign of a change."}, {"for": ["Ti"], "about": "DFT in VASP at 0 K, in small ordered cells, from structures that the learned potential PET-MAD proposed. Each functional has its own relaxations. Of the checks against measurements that bear on such cells, r²SCAN+rVV10 passed none and missed 1, as the members' records say. A doped cell is one arrangement in one shape of cell, either of which can decide the sign of a change."}], "members": [{"member": "Hf", "note": "As the cell repeats, its added Ta and Ga atoms form endless rows of sites under 4 Å apart.", "r²SCAN+rVV10": 32.5, "PBEsol": 35.5, "LDA": 32.5}, {"member": "Ti", "note": "The field switches it in r²SCAN+rVV10 and PBEsol. Its own record lists a doubt.", "r²SCAN+rVV10": 166.0, "PBEsol": 182.0, "LDA": 150.0}, {"member": "Zr", "note": "As the cell repeats, its added Ta and Ga atoms form endless rows of sites under 4 Å apart.", "r²SCAN+rVV10": 42.7, "PBEsol": 44.4, "LDA": 38.8}], "agreement": {"margin": 4.5, "all methods": {"on_each_member's_sign": {"agree": 3, "disagree": 0}, "on_each_pair's_order": {"agree": 3, "disagree": 0}}, "PBEsol against r²SCAN+rVV10": {"on_each_member's_sign": {"agree": 3, "disagree": 0}, "on_each_pair's_order": {"agree": 3, "disagree": 0}, "mean_difference": 6.9, "mean_absolute_difference_as_percent_of_the_mean_size": 8.6, "mean_absolute_difference_in_changes_between_members_as_percent_of_their_mean_size": 10.7}, "LDA against r²SCAN+rVV10": {"on_each_member's_sign": {"agree": 3, "disagree": 0}, "on_each_pair's_order": {"agree": 3, "disagree": 0}, "mean_difference": -6.63, "mean_absolute_difference_as_percent_of_the_mean_size": 8.3, "mean_absolute_difference_in_changes_between_members_as_percent_of_their_mean_size": 12.0}}}, {"quantity": "the gap, in eV", "methods_and_checks": ["DFT in VASP at 0 K, in small ordered cells, from structures that the learned potential PET-MAD proposed. Each functional has its own relaxations, but for the hybrids and any G₀W₀, which are on the r²SCAN+rVV10 structures. Of the checks against measurements that bear on such cells, HSE06 passed 1 and missed none, as the members' records say. A doped cell is one arrangement in one shape of cell, either of which can decide the sign of a change."], "members": [{"member": "Hf", "note": "As the cell repeats, its added Ta and Ga atoms form endless rows of sites under 4 Å apart.", "r²SCAN+rVV10": 4.0, "PBEsol": 3.54, "LDA": 3.54, "HSE06": 5.06, "dielectric-dependent hybrid": 5.57}, {"member": "Ti", "note": "Its own record lists a doubt.", "r²SCAN+rVV10": 2.38, "PBEsol": 2.07, "LDA": 1.97, "HSE06": 3.49, "dielectric-dependent hybrid": 3.54}, {"member": "Zr", "note": "As the cell repeats, its added Ta and Ga atoms form endless rows of sites under 4 Å apart.", "r²SCAN+rVV10": 3.82, "PBEsol": 3.35, "LDA": 3.37, "HSE06": 4.87, "dielectric-dependent hybrid": 5.3}], "agreement": {"margin": 0.02, "all methods": {"on_each_member's_sign": {"agree": 3, "disagree": 0}, "on_each_pair's_order": {"agree": 3, "disagree": 0}}, "PBEsol against r²SCAN+rVV10": {"on_each_member's_sign": {"agree": 3, "disagree": 0}, "on_each_pair's_order": {"agree": 3, "disagree": 0}, "mean_difference": -0.413, "mean_absolute_difference_as_percent_of_the_mean_size": 12.2, "mean_absolute_difference_in_changes_between_members_as_percent_of_their_mean_size": 9.9}, "LDA against r²SCAN+rVV10": {"on_each_member's_sign": {"agree": 3, "disagree": 0}, "on_each_pair's_order": {"agree": 3, "disagree": 0}, "mean_difference": -0.44, "mean_absolute_difference_as_percent_of_the_mean_size": 12.9, "mean_absolute_difference_in_changes_between_members_as_percent_of_their_mean_size": 3.1}, "HSE06 against r²SCAN+rVV10": {"on_each_member's_sign": {"agree": 3, "disagree": 0}, "on_each_pair's_order": {"agree": 3, "disagree": 0}, "mean_difference": 1.07, "mean_absolute_difference_as_percent_of_the_mean_size": 31.6, "mean_absolute_difference_in_changes_between_members_as_percent_of_their_mean_size": 3.7}, "dielectric-dependent hybrid against r²SCAN+rVV10": {"on_each_member's_sign": {"agree": 3, "disagree": 0}, "on_each_pair's_order": {"agree": 3, "disagree": 0}, "mean_difference": 1.4, "mean_absolute_difference_as_percent_of_the_mean_size": 41.3, "mean_absolute_difference_in_changes_between_members_as_percent_of_their_mean_size": 25.3}}}]}